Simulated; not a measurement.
{"material": "amorphous SiO₂/largely crystalline HfO₂ with an oxide layer of 75% Dy and 25% Rb", "family": "dipole layers between amorphous silica and largely crystalline hafnia", "design": {"dopant": "Rb", "codopant": "Dy", "share": 75}, "added_cations_1e14_per_cm2": {"Dy": 5.44, "Rb": 1.81}, "method": "Learned potentials made this structure. NEP89 quenched the two films, and PET-MAD relaxed them, and then, with every mass set to 25 u, melted the middle of the stack at 5000 K, held it at 3200 K for 4.5 ps, cooled it to 1400 K in 9 ps and then to 100 K, and relaxed it. r²SCAN in our DFT code at 500 eV (PAW, Γ point, dipole correction) then relaxed it for up to 12 steps, towards 0.12 eV/Å. Atoms tagged 0 stayed where the potentials put them, and those tagged 2 moved as one body. The undoped stacks' and crystalline oxides' values were calculated beforehand in our DFT code, with the same PAW files. A threshold shift is the vacuum step of a blank, which is the same stack with a layer of HfO₂, less this stack's. The learned potential is poor for open 4f shells, so it melted Y in place of Dy, and only the DFT relaxation tells the two apart. There Dy is trivalent, with its 4f electrons held in the core, so their levels are left out of the gap.", "check_against_measurements": "This method missed its check: for six elements, differences between mean shifts were 0.32 V off, where 0.25 was allowed and predicting no change gives 0.44. That supports a large change's direction, and not its size. The other quantities are unchecked. Measured with Dy alone, in other stacks: about −0.25 V from a 1 nm cap, of which an unknown share reached the interface (Van Elshocht et al., Journal of Vacuum Science and Technology B 27, 209, 2009). No measured shift was compared for Rb.", "limits": "There is no silicon channel, gate metal or fixed charge, and the layer was put at the interface by hand. The potentials have no explicit long-range electrostatics. PET-MAD's energies favour large dipoles more than r²SCAN's do, so it probably exaggerates differences between layers. The slab's free faces can set its gap. The melt's height is fixed by an assumed volume for each oxide, which the added thickness mostly repeats.", "note": "This is one small glass. Its step scatters from glass to glass by 0.6 to 1.2 V, depending on the layer, so only the mean of many is a prediction. A state's shares are as our DFT code divides it among the atoms, and another division would give other shares.", "caution": "Some of these results are doubtful; see the notes after them.", "zero_of_the_shifts": "The blank only adds HfO₂ to HfO₂, which should shift nothing, yet its vacuum step lies 0.26 ± 0.05 V from that of the stack with no layer, for an unknown cause. So the zero of these shifts is unsure by about that much, and those from the blank were mostly more negative than the measured ones.", "threshold_shift_of_all_cells_V": {"mean": -0.789, "standard_error": 0.092, "cells": 127, "mean_from_the_stack_with_no_layer": -0.521}, "r2SCAN": {"vacuum_step_hafnia_less_silica_eV": 1.419, "slab_gap_eV": 3.004, "highest_filled_state_shares": {"Si": 0.0, "O": 0.95, "Hf": 0.05, "Dy": 0.0, "Rb": 0.0}, "lowest_empty_state_shares": {"Si": 0.32, "O": 0.63, "Hf": 0.0, "Dy": 0.0, "Rb": 0.05}, "threshold_shift_V": -2.666, "largest_force_left_eV_per_angstrom": 0.864, "dopants": {"Dy": {"effective_coordination_number": 4.92, "oxygen_bond_angstrom": 2.236, "share_of_its_oxygens_on_Si": 0.55, "share_of_its_oxygens_on_Hf": 0.62}, "Rb": {"effective_coordination_number": 5.98, "oxygen_bond_angstrom": 3.038, "share_of_its_oxygens_on_Si": 0.87, "share_of_its_oxygens_on_Hf": 0.2}}, "Si_O_Si_bridges": 39, "oxygens_on_one_Si": 18, "O_O_bonds": 0}, "structure_from_the_learned_potentials": {"cell_angstrom": [10.5, 10.5, 29.0], "elements": "Si O O O O O O Si O Si O O Si O Si Si O O O O O O O Si O Si Si Si O Si O O Si O Si O O O Si Si O O O O O O Si Si O O O O O O Si Si O O O O O Si Si O O O O Si O Si O Si Hf O O Hf O O Hf Hf Hf O O Hf O O Hf O O O O O O Hf Hf O O Hf O O O O O O O O Hf O O Hf O O Hf Hf O O Hf O O O O O O Hf O Hf O O O Hf O O O Hf Hf Hf Hf O O O O O Hf Hf O Dy O O O Dy O Dy Rb O O O Dy Dy Dy O Rb O", "tags": "111010101010111010011001010101100011111010010110000111001101001101000001211112221112221121212212111211121112221221221211222121111212212121212222111111111111111111", "positions_angstrom": [[4.684, 9.667, 16.436], [2.748, 9.203, 11.482], [3.555, 5.775, 15.026], [4.388, 4.452, 6.003], [2.266, 6.575, 11.797], [7.135, 4.186, 5.936], [2.736, 3.513, 11.174], [8.097, 5.47, 6.312], [5.252, 3.515, 10.824], [2.338, 1.19, 5.748], [6.528, 1.548, 9.692], [5.652, 2.505, 7.381], [5.544, 7.51, 9.6], [6.826, 6.48, 9.846], [2.212, 4.836, 15.134], [0.326, 8.301, 8.373], [8.252, 9.135, 11.63], [5.387, 7.601, 7.981], [7.51, 8.94, 6.914], [7.267, 2.265, 12.114], [2.42, 3.707, 16.299], [2.685, 3.723, 7.716], [7.8, 0.941, 7.505], [1.22, 2.759, 11.048], [9.202, 10.196, 5.359], [6.776, 2.822, 10.739], [0.176, 9.542, 5.69], [7.096, 6.123, 13.714], [9.549, 5.746, 5.611], [3.97, 2.454, 10.854], [9.936, 7.048, 11.593], [5.148, 8.707, 5.719], [6.307, 1.23, 8.152], [0.181, 9.492, 7.304], [2.602, 7.755, 10.711], [4.462, 9.576, 18.098], [9.613, 8.524, 9.414], [4.066, 7.126, 10.165], [7.306, 5.174, 9.063], [5.132, 10.328, 5.975], [4.579, 8.07, 16.159], [1.743, 5.409, 5.775], [5.978, 4.854, 8.217], [0.098, 3.577, 11.738], [0.517, 6.892, 7.582], [3.545, 1.88, 9.37], [1.621, 10.238, 12.105], [0.481, 6.482, 6.008], [0.49, 7.967, 5.223], [2.345, 2.781, 5.29], [3.814, 0.568, 5.43], [6.0, 8.788, 10.452], [1.664, 8.136, 9.379], [1.554, 1.23, 11.42], [2.765, 4.144, 6.145], [6.256, 7.944, 6.65], [7.737, 3.92, 9.983], [6.704, 7.125, 12.471], [8.501, 5.274, 7.887], [4.248, 1.421, 12.015], [6.557, 0.323, 5.313], [7.849, 10.387, 6.243], [6.741, 8.656, 11.932], [0.208, 9.575, 11.694], [1.267, 0.123, 5.118], [0.994, 2.644, 9.39], [5.297, 0.058, 7.601], [2.272, 2.344, 8.461], [1.971, 1.234, 7.331], [5.749, 4.013, 6.827], [7.004, 6.656, 6.032], [9.64, 8.512, 11.093], [9.888, 2.251, 23.447], [7.04, 0.518, 20.251], [7.05, 7.483, 20.243], [2.864, 4.022, 18.402], [9.729, 7.532, 20.059], [3.49, 4.0, 23.873], [2.048, 7.498, 22.352], [4.639, 5.748, 23.44], [0.293, 2.274, 19.731], [4.465, 0.584, 20.0], [4.254, 2.275, 18.002], [9.886, 5.75, 23.455], [5.888, 5.749, 21.855], [5.93, 0.498, 23.821], [5.6, 2.291, 19.795], [6.962, 4.015, 20.063], [8.738, 7.501, 23.882], [6.299, 4.017, 16.432], [8.742, 0.507, 23.881], [1.757, 3.994, 20.172], [8.739, 3.999, 23.877], [4.637, 9.245, 23.445], [5.453, 5.911, 16.003], [0.638, 9.243, 21.87], [4.432, 4.006, 19.839], [5.549, 2.188, 16.52], [7.053, 9.255, 18.328], [0.681, 4.002, 23.82], [1.702, 5.698, 18.206], [0.889, 5.704, 14.889], [9.419, 2.088, 18.12], [3.166, 9.247, 22.058], [1.755, 7.524, 20.167], [3.371, 0.222, 16.246], [5.604, 5.755, 19.649], [8.417, 2.251, 22.058], [0.682, 0.5, 23.82], [7.303, 7.5, 22.348], [6.806, 6.12, 18.043], [3.49, 7.498, 23.872], [9.889, 9.249, 23.457], [0.337, 5.765, 19.708], [8.416, 9.252, 22.071], [3.162, 5.748, 22.056], [8.356, 0.422, 18.647], [0.645, 2.249, 21.864], [1.746, 2.184, 18.311], [4.569, 7.518, 19.797], [0.636, 5.753, 21.868], [3.169, 2.247, 22.063], [5.931, 4.005, 23.82], [2.948, 0.526, 18.551], [3.491, 0.496, 23.876], [0.452, 9.206, 19.744], [4.297, 5.589, 17.845], [5.922, 0.151, 15.968], [9.756, 4.011, 19.847], [7.304, 0.501, 22.353], [1.775, 0.443, 20.227], [8.415, 5.751, 22.067], [5.93, 7.495, 23.816], [5.676, 9.28, 19.78], [7.301, 4.001, 22.348], [8.3, 7.55, 18.613], [4.637, 2.248, 23.452], [9.528, 9.236, 18.128], [5.891, 2.255, 21.87], [4.717, 2.261, 14.709], [0.68, 7.5, 23.83], [5.891, 9.244, 21.863], [2.052, 3.998, 22.347], [2.053, 0.497, 22.349], [8.445, 5.338, 13.467], [2.646, 1.772, 14.705], [6.037, 9.57, 13.005], [9.436, 5.926, 18.12], [7.049, 6.815, 15.211], [3.063, 7.489, 18.253], [5.707, 5.23, 13.856], [5.937, 1.086, 13.304], [0.514, 8.502, 15.461], [9.757, 0.456, 20.074], [1.803, 0.036, 13.676], [2.362, 3.884, 13.759], [10.453, 5.43, 12.842], [8.217, 4.059, 18.204], [3.799, 5.199, 12.69], [1.782, 9.359, 18.174], [9.712, 2.81, 7.446], [6.844, 1.926, 18.141]]}, "structure_after_r2SCAN": {"cell_angstrom": [10.5, 10.5, 29.0], "elements": "Si O O O O O O Si O Si O O Si O Si Si O O O O O O O Si O Si Si Si O Si O O Si O Si O O O Si Si O O O O O O Si Si O O O O O O Si Si O O O O O Si Si O O O O Si O Si O Si Hf O O Hf O O Hf Hf Hf O O Hf O O Hf O O O O O O Hf Hf O O Hf O O O O O O O O Hf O O Hf O O Hf Hf O O Hf O O O O O O Hf O Hf O O O Hf O O O Hf Hf Hf Hf O O O O O Hf Hf O Dy O O O Dy O Dy Rb O O O Dy Dy Dy O Rb O", "tags": "111010101010111010011001010101100011111010010110000111001101001101000001211112221112221121212212111211121112221221221211222121111212212121212222111111111111111111", "positions_angstrom": [[3.62, 10.201, 16.101], [2.771, 9.077, 11.458], [2.598, 6.085, 14.649], [4.388, 4.452, 6.003], [2.125, 6.425, 11.357], [7.135, 4.186, 5.936], [2.403, 2.908, 11.463], [8.097, 5.47, 6.312], [4.958, 3.407, 10.891], [2.338, 1.19, 5.748], [6.508, 1.618, 9.685], [5.652, 2.505, 7.381], [5.587, 7.602, 9.6], [6.878, 6.58, 9.795], [1.223, 5.221, 14.841], [0.326, 8.301, 8.373], [8.333, 9.006, 11.607], [5.387, 7.601, 7.981], [7.51, 8.94, 6.914], [6.965, 2.345, 12.237], [1.526, 4.09, 15.973], [2.685, 3.723, 7.716], [7.8, 0.941, 7.505], [0.89, 2.281, 10.936], [9.202, 10.196, 5.359], [6.549, 2.851, 10.816], [0.176, 9.542, 5.69], [6.443, 6.334, 13.716], [9.549, 5.746, 5.611], [3.814, 2.204, 10.894], [9.472, 6.528, 11.379], [5.148, 8.707, 5.719], [6.307, 1.23, 8.152], [0.181, 9.492, 7.304], [2.618, 7.719, 10.55], [3.173, 10.031, 17.69], [9.604, 8.33, 9.407], [4.119, 7.208, 10.092], [7.29, 5.212, 9.084], [5.132, 10.328, 5.975], [3.652, 8.647, 15.662], [1.743, 5.409, 5.775], [5.978, 4.854, 8.217], [-0.262, 2.924, 11.774], [0.517, 6.892, 7.582], [3.492, 1.829, 9.341], [1.456, 9.942, 11.919], [0.481, 6.482, 6.008], [0.49, 7.967, 5.223], [2.345, 2.781, 5.29], [3.814, 0.568, 5.43], [6.054, 8.937, 10.377], [1.723, 8.263, 9.244], [1.101, 0.672, 10.864], [2.765, 4.144, 6.145], [6.256, 7.944, 6.65], [7.534, 4.012, 10.147], [6.528, 7.336, 12.42], [8.501, 5.274, 7.887], [4.222, 0.949, 11.753], [6.557, 0.323, 5.313], [7.849, 10.387, 6.243], [6.756, 8.829, 11.882], [0.294, 8.813, 11.794], [1.267, 0.123, 5.118], [0.934, 2.666, 9.311], [5.297, 0.058, 7.601], [2.272, 2.344, 8.461], [1.971, 1.234, 7.331], [5.749, 4.013, 6.827], [7.004, 6.656, 6.032], [9.55, 8.083, 11.055], [8.571, 2.806, 23.057], [5.746, 1.09, 19.847], [5.752, 8.033, 19.852], [1.63, 4.558, 18.081], [8.439, 8.091, 19.673], [2.173, 4.555, 23.484], [0.731, 8.053, 21.962], [3.322, 6.303, 23.05], [-1.004, 2.828, 19.339], [3.184, 1.084, 19.611], [2.996, 2.83, 17.748], [8.569, 6.305, 23.066], [4.571, 6.304, 21.465], [4.613, 1.053, 23.431], [4.336, 2.83, 19.412], [5.668, 4.549, 19.639], [7.421, 8.056, 23.492], [5.0, 4.54, 16.166], [7.425, 1.062, 23.492], [0.445, 4.544, 19.798], [7.422, 4.554, 23.487], [3.32, 9.801, 23.056], [4.4, 6.516, 15.752], [-0.679, 9.798, 21.48], [3.14, 4.58, 19.517], [4.191, 2.754, 16.155], [5.749, 9.793, 17.936], [-0.636, 4.557, 23.43], [0.436, 6.206, 17.814], [-0.182, 5.946, 14.643], [8.118, 2.639, 17.716], [1.849, 9.802, 21.668], [0.453, 8.075, 19.756], [2.425, 0.927, 15.905], [4.304, 6.309, 19.295], [7.1, 2.806, 21.668], [-0.635, 1.055, 23.43], [5.986, 8.055, 21.959], [5.522, 6.689, 17.676], [2.173, 8.053, 23.483], [8.572, 9.805, 23.067], [-0.956, 6.3, 19.312], [7.099, 9.807, 21.681], [1.845, 6.304, 21.667], [7.06, 0.972, 18.243], [-0.672, 2.804, 21.475], [0.467, 2.742, 17.942], [3.256, 8.066, 19.445], [-0.681, 6.308, 21.478], [1.852, 2.802, 21.674], [4.614, 4.56, 23.431], [1.679, 1.085, 18.189], [2.174, 1.051, 23.487], [-0.842, 9.777, 19.341], [3.049, 6.178, 17.482], [4.867, 0.698, 15.626], [8.451, 4.563, 19.441], [5.987, 1.056, 21.964], [0.476, 0.999, 19.838], [7.098, 6.306, 21.677], [4.613, 8.05, 23.426], [4.38, 9.806, 19.404], [5.984, 4.557, 21.958], [7.032, 8.108, 18.242], [3.32, 2.804, 23.063], [8.236, 9.785, 17.729], [4.574, 2.81, 21.48], [3.738, 2.77, 14.122], [-0.637, 8.056, 23.44], [4.574, 9.8, 21.473], [0.735, 4.553, 21.958], [0.736, 1.052, 21.96], [7.628, 5.251, 13.651], [1.688, 2.117, 14.204], [6.326, 9.869, 12.974], [8.16, 6.483, 17.726], [6.303, 7.127, 15.15], [1.729, 8.033, 17.926], [4.912, 5.749, 13.677], [5.513, 1.204, 13.429], [-1.496, 8.403, 14.835], [8.455, 1.007, 19.669], [1.518, 0.167, 13.338], [1.228, 4.25, 13.473], [9.56, 4.944, 12.764], [6.937, 4.6, 17.786], [3.16, 5.042, 12.639], [0.517, 9.938, 17.782], [9.749, 2.79, 7.254], [5.528, 2.437, 17.697]]}, "notes_on_the_results": {"known_limit": "Where our DFT code holds a lanthanide's 4f shell in the core, it uses pslibrary's PAW files with an added f projector. That projector was set by agreement with VASP, so a repeat in VASP isn't wholly independent. "}, "run_times": ["melt and quench of 2 cells with the learned potential PET-MAD, 64 runs (162 atoms): 2,013 to 7,165 s each on 4 vCPUs (AMD EPYC, Intel Xeon).", "r²SCAN relaxation in our DFT code, 127 runs (162 atoms): 134 to 1,082 s each on 16 vCPUs (AMD EPYC, Intel Xeon).", "HSE06 single point in our DFT code, 4 runs (162 atoms): 441 to 840 s each on 16 vCPUs (AMD EPYC, Intel Xeon)."]}